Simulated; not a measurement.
{"subject": "A step of wet etching: the Si–H bond of Si(OSiH₃)₃–H, attacked in water by H₃O⁺ (hydrolysis), with 3 further water molecules", "context": "The cluster is a free molecule that stands for one site of silicon's native oxide, with no lattice to hold it. The etchant is met in acid baths. Clusters and etchants are crossed systematically, so this needn't be a workable etch, and one step's rate isn't a film's etch rate.", "cluster_smiles": "[SiH3]O[Si:1](O[SiH3])(O[SiH3])[H:2]", "etchant_smiles": "[OH3+:3]", "numbered_atoms": "1 is the centre, 2 leaves it, and 3 or an atom like it attacks. Protons on N, O, S and halogens are free to move, so the names are of the starting forms.", "total_charge": 1, "method": {"search": "A learned potential (OrbMol-v2), with a correction for the solvent that we fitted to DFT, searched at random for the complexes, intermediates and saddles, with protons passing directly or by way of the other molecules. It kept only paths on which the named etchant breaks the named bond, though a water may bind the centre too, and which leave the cluster's other bonds whole. So an attack by another of the molecules, on another bond or on a capping group may be faster. Most of that search ran on a quicker network that we taught to copy the potential, which then refined the lowest. All structures are closed shells, so no path by way of radicals, or of the solid's own electrons and holes, was searched.", "structures_and_vibrations": "B3LYP-D4 in PySCF, in a C-PCM continuum of water with SMD's radii (but at least 2 Å for metals), then converged the lowest candidates, followed each saddle downhill to both its ends by relaxations in short steps, and gave the vibrations, by differences of its forces. Its basis is def2-SVP on H to F, and def2-TZVP on heavier atoms without the main groups' f functions, with diffuse functions on N, chalcogens and halogens. Every structure, vibration and energy here is from DFT or beyond. ", "energies": "Final energies are single points by PySCF, in the def2-TZVPD basis with density fitting, in SMD's continuum of water at 25 °C, with SMD18's radii for Br and I and at least 2 Å for each metal. Elements past Kr have def2's scalar-relativistic core potentials, and there is no other relativity, no spin–orbit coupling and no counterpoise correction. The second continuum is C-PCM, with 1.2 times the van der Waals radii (1.32 Å for H, and at least 2.4 Å for metals) and no surface tensions. The values in a vacuum are on the same structures. There most ions with two or more negative charges don't bind their last electrons, which only the basis holds in. CCSD(T) is a composite estimate of its basis limit in a vacuum, with ωB97M-V's solvation energy added: Hartree–Fock in quadruple zeta, MP2's correlation extrapolated from triple and quadruple zeta (both by PySCF), and Psi4's DLPNO-CCSD(T) less its local MP2 in triple zeta, with its normal cut-offs, but for a tight one on pairs and looser ones on triples. The bases are jun-cc-pV(n+d)Z for H, B to F and Al to Cl, cc-pwCVnZ for the d block, and aug-cc-pwCVnZ less its highest diffuse shell for the heavier p block, with core potentials from Cu on. The d block's outer cores and the heavier p block's d shells are correlated, and other cores are frozen. On 14 small reactions of ours, the local approximation was 0.014 eV (0.6% of their mean size) from canonical CCSD(T) on average, and at most 0.04 eV (3%), and bound every complex a little too weakly.", "charges_and_bond_orders": "Charges, Wiberg's bond orders (both in intrinsic atomic orbitals) and frontier levels are ωB97M-V's in SMD. Atoms are numbered by their lines in that point's own structure, and angles are in degrees.", "free_energies": "A free energy adds to each method's energy the zero-point and thermal terms of a rigid rotor and harmonic oscillator, with Grimme's free-rotor entropy for soft modes, at 1 mol/L. Each state is the lowest arrangement that was found for it, with no symmetry number or entropy of conformers, so values are for one bond. Changes of conformer and of hydrogen bonds, the moves of protons away from an intermediate's centre or within the reactants' and products' complexes, and a metal's uptake of water are all taken to be fast.", "barriers_and_rates": "The barrier is the largest rise in free energy along the path, from the separate reactants, their complex, or any intermediate that is reached before that rise's top. B3LYP-D4, with estimated thermal terms, judges which minima off the path are so reached. But where such a minimum seemed deep enough to raise the barrier, and its way in lay within about 30 kJ/mol of that top, ωB97M-V at 25 °C settles it for all methods. Every method's barrier is along the path that is lowest by ωB97M-V, which needn't be its own lowest. Rates are Eyring's, with no tunnelling or recrossing. The continuum is that of pure water at 25 °C at every temperature, which is a rough stand-in for a hot or concentrated bath, and its own entropy is counted in the energy. Bringing molecules together costs a gas's entropy here, so a barrier from the separate reactants probably grows too fast with temperature, by roughly 15 kJ/mol in 100 K, and these rates give no reliable activation energy."}, "known_errors": "These calculations missed their check against measurements, in every method. On 31 measured rates of molecules in water, ωB97M-V's barriers are 13 kJ/mol (17%) off on average, which is over a hundredfold in rate. It orders 49 of 53 clearly different pairs of molecules' rates rightly, but its differences are about as far off as the measured ones are large. Against 19 etch rates of Si, Ge and their compounds, each taken as one site's barrier, it's 27 kJ/mol (30%) off, and orders only 16 of 21 clear pairs rightly, so it doesn't predict selectivities. Its 22 activation energies are 30 kJ/mol (51%) too low on average. No molecule tested an oxidation, fluoride's attack on Si, or any bond of Si or Ge but Si–O, and nothing tested HfO₂, ZrO₂, a low-k film or any III–V compound but AlN. For Si–Si and Si–H bonds, ωB97M-V's barriers are 4 kJ/mol (5%) off on average against five etch rates of silicon, in baths with no oxidant. H₃O⁺ has to stay beside the bond, and one of its own few waters attacks, so its barrier is probably higher than in a bath. Water's own path also runs in such a bath, so a barrier above water's doesn't mean that this etchant slows the step. In our own tests, three new searches in place of the one, with an earlier and less thorough way of following them up, moved 102 barriers by 4 kJ/mol (6%) on average, 13 of them by over 10, and by at most 26. Converging and vibrating the structures again in a triple-zeta basis on every atom moved 21 smaller cases' barriers by 1.2 kJ/mol (1.4%) on average, and by at most 4. The forces leave out the grid's response. Adding it, on a finer grid, moved 34 structures' free energies by 0.3 kJ/mol on average (0.4% of a typical barrier), and by at most 3.", "separate_reactants": {"about": "The zero of every level is the cluster alone at 1 mol/L, and the etchant together with its waters at 1 mol/L, each in the continuum.", "cluster": {"centre": "Si3", "centre's_charge": 1.69, "centre's_neighbours": [{"atoms": "Si3–H11", "group": "H, which leaves", "length_ang": 1.463, "bond_order": 0.85, "charge": -0.19}, {"atoms": "Si3–O2", "group": "O(Si)", "length_ang": 1.627, "bond_order": 0.73, "charge": -1.02, "hydrogen_bonds_accepted": 0, "angle_from_the_leaving_atom": 109}, {"atoms": "Si3–O4", "group": "O(Si)", "length_ang": 1.628, "bond_order": 0.73, "charge": -1.02, "hydrogen_bonds_accepted": 0, "angle_from_the_leaving_atom": 109}, {"atoms": "Si3–O6", "group": "O(Si)", "length_ang": 1.628, "bond_order": 0.73, "charge": -1.02, "hydrogen_bonds_accepted": 0, "angle_from_the_leaving_atom": 109}], "highest_filled_eV": -10.949, "lowest_empty_eV": 0.882}, "etchant_with_its_waters": {"molecules": "H₃O⁺ + 3 H₂O", "highest_filled_eV": -12.24, "imaginary_modes_counted_as_real_per_cm": ["30i"]}}, "mechanism": "associative: the centre takes a new group, and the bond breaks afterwards", "lowest_path_found": [{"point": "the reactants' complex", "molecules": "Si₄H₁₀O₃ + H₃O⁺ + 3 H₂O", "free_energy_at_25_C_kJ_per_mol": {"ωB97M-V": 42.0, "PBE0-D3(BJ)": 37.0, "r²SCAN-D4": 38.4, "LC-ωPBE-D3(BJ)": 40.9, "ωB97M-V in C-PCM": 46.6}, "energy_without_thermal_terms_by_ωB97M-V_kJ_per_mol": -26.8, "centre": "Si3", "centre's_charge": 1.68, "centre's_neighbours": [{"atoms": "Si3–H8", "group": "H, which leaves", "length_ang": 1.466, "bond_order": 0.84, "charge": -0.19}, {"atoms": "Si3–O2", "group": "O(Si)", "length_ang": 1.615, "bond_order": 0.76, "charge": -1.0, "hydrogen_bonds_accepted": 0, "angle_from_the_leaving_atom": 111}, {"atoms": "Si3–O4", "group": "O(Si)", "length_ang": 1.64, "bond_order": 0.71, "charge": -1.01, "hydrogen_bonds_accepted": 1, "angle_from_the_leaving_atom": 110}, {"atoms": "Si3–O6", "group": "O(Si)", "length_ang": 1.637, "bond_order": 0.72, "charge": -1.0, "hydrogen_bonds_accepted": 1, "angle_from_the_leaving_atom": 111}], "imaginary_modes_counted_as_real_per_cm": ["15i"]}, {"point": "saddle 1", "what": "Between the two ends of its descents, Si3–O11 forms.", "unstable_mode_per_cm": "81i", "that_mode_mostly_changes": ["Si3–O11"], "free_energy_at_25_C_kJ_per_mol": {"ωB97M-V": 96.2, "PBE0-D3(BJ)": 100.3, "r²SCAN-D4": 97.9, "LC-ωPBE-D3(BJ)": 100.0, "ωB97M-V in C-PCM": 107.8}, "energy_without_thermal_terms_by_ωB97M-V_kJ_per_mol": 22.0, "centre": "Si3", "centre's_charge": 1.63, "centre's_neighbours": [{"atoms": "Si3–H8", "group": "H, which leaves", "length_ang": 1.462, "bond_order": 0.85, "charge": -0.19}, {"atoms": "Si3–O2", "group": "O(Si)", "length_ang": 1.64, "bond_order": 0.72, "charge": -1.01, "hydrogen_bonds_accepted": 0, "angle_from_the_leaving_atom": 121}, {"atoms": "Si3–O4", "group": "O(Si)", "length_ang": 1.677, "bond_order": 0.66, "charge": -0.98, "hydrogen_bonds_accepted": 1, "angle_from_the_leaving_atom": 117}, {"atoms": "Si3–O6", "group": "O(Si)", "length_ang": 1.676, "bond_order": 0.64, "charge": -1.02, "hydrogen_bonds_accepted": 0, "angle_from_the_leaving_atom": 102}, {"atoms": "Si3–O11", "group": "OH₂", "length_ang": 2.28, "bond_order": 0.22, "charge": -0.74, "hydrogen_bonds_accepted": 0, "angle_from_the_leaving_atom": 76}]}, {"point": "intermediate 1", "what": "an adduct", "molecules": "Si₄H₁₂O₄ + H₃O⁺ + 2 H₂O", "free_energy_at_25_C_kJ_per_mol": {"ωB97M-V": 93.7, "PBE0-D3(BJ)": 96.7, "r²SCAN-D4": 93.7, "LC-ωPBE-D3(BJ)": 96.1, "ωB97M-V in C-PCM": 107.1}, "energy_without_thermal_terms_by_ωB97M-V_kJ_per_mol": 16.6, "centre": "Si3", "centre's_charge": 1.62, "centre's_neighbours": [{"atoms": "Si3–H8", "group": "H, which leaves", "length_ang": 1.471, "bond_order": 0.83, "charge": -0.21}, {"atoms": "Si3–O2", "group": "O(Si)", "length_ang": 1.654, "bond_order": 0.7, "charge": -1.01, "hydrogen_bonds_accepted": 0, "angle_from_the_leaving_atom": 124}, {"atoms": "Si3–O4", "group": "O(Si)", "length_ang": 1.695, "bond_order": 0.64, "charge": -0.97, "hydrogen_bonds_accepted": 1, "angle_from_the_leaving_atom": 119}, {"atoms": "Si3–O6", "group": "O(Si)", "length_ang": 1.714, "bond_order": 0.59, "charge": -1.02, "hydrogen_bonds_accepted": 0, "angle_from_the_leaving_atom": 97}, {"atoms": "Si3–O11", "group": "OH₂", "length_ang": 1.998, "bond_order": 0.35, "charge": -0.7, "hydrogen_bonds_accepted": 0, "angle_from_the_leaving_atom": 82}], "imaginary_modes_counted_as_real_per_cm": ["40i", "16i"]}, {"point": "saddle 2", "what": "Between the two ends of its descents, Si3–H8 breaks, H24 moves from O11 to H8 and H25 moves from O10 to O12.", "unstable_mode_per_cm": "810i", "that_mode_mostly_changes": ["O11–H24", "H8–H24"], "free_energy_at_25_C_kJ_per_mol": {"ωB97M-V": 141.2, "PBE0-D3(BJ)": 132.0, "r²SCAN-D4": 119.1, "LC-ωPBE-D3(BJ)": 140.8, "ωB97M-V in C-PCM": 151.8}, "energy_without_thermal_terms_by_ωB97M-V_kJ_per_mol": 73.1, "centre": "Si3", "centre's_charge": 1.78, "centre's_neighbours": [{"atoms": "Si3–H8", "group": "H, which leaves", "length_ang": 1.68, "bond_order": 0.39, "charge": -0.27}, {"atoms": "Si3–O2", "group": "O(Si)", "length_ang": 1.702, "bond_order": 0.61, "charge": -1.02, "hydrogen_bonds_accepted": 0, "angle_from_the_leaving_atom": 174}, {"atoms": "Si3–O4", "group": "O(Si)", "length_ang": 1.659, "bond_order": 0.68, "charge": -1.01, "hydrogen_bonds_accepted": 0, "angle_from_the_leaving_atom": 85}, {"atoms": "Si3–O6", "group": "O(Si)", "length_ang": 1.659, "bond_order": 0.68, "charge": -1.02, "hydrogen_bonds_accepted": 0, "angle_from_the_leaving_atom": 88}, {"atoms": "Si3–O10", "group": "OH", "length_ang": 1.7, "bond_order": 0.64, "charge": -0.81, "hydrogen_bonds_accepted": 1, "angle_from_the_leaving_atom": 81}], "other_changing_bonds": [{"atoms": "H8–H24", "length_ang": 1.012, "bond_order": 0.35}, {"atoms": "O10–H25", "length_ang": 1.409, "bond_order": 0.24}, {"atoms": "O11–H24", "length_ang": 1.201, "bond_order": 0.44}, {"atoms": "O12–H25", "length_ang": 1.067, "bond_order": 0.58}]}, {"point": "the products' complex", "molecules": "Si₄H₁₀O₄ + H₃O⁺ + H₂ + 2 H₂O", "energy_without_thermal_terms_by_ωB97M-V_kJ_per_mol": -85.2, "centre": "Si3", "centre's_charge": 1.95, "centre's_neighbours": [{"atoms": "Si3–H8", "group": "H₂, which leaves", "length_ang": 3.737, "bond_order": 0, "charge": 0.01}, {"atoms": "Si3–O2", "group": "O(Si)", "length_ang": 1.607, "bond_order": 0.75, "charge": -1.01, "hydrogen_bonds_accepted": 0}, {"atoms": "Si3–O4", "group": "O(Si)", "length_ang": 1.637, "bond_order": 0.7, "charge": -1.0, "hydrogen_bonds_accepted": 1}, {"atoms": "Si3–O6", "group": "O(Si)", "length_ang": 1.61, "bond_order": 0.75, "charge": -1.01, "hydrogen_bonds_accepted": 0}, {"atoms": "Si3–O11", "group": "OH", "length_ang": 1.638, "bond_order": 0.73, "charge": -0.87, "hydrogen_bonds_accepted": 1}]}], "barrier": {"range_over_the_methods_kJ_per_mol": 32.7, "that_range_as_percent_of_ωB97M-V's_barrier": 23, "by_ωB97M-V_it_runs": "from the separate reactants to saddle 2", "its_parts_by_ωB97M-V_kJ_per_mol": {"energy_in_a_vacuum": 137.4, "the_continuum": -64.3, "zero_point_energy": 2.7, "thermal_enthalpy": -7.4, "minus_T_times_entropy": 72.8}, "the_same_rise_by_the_structures'_B3LYP-D4_kJ_per_mol": 154.5}, "rates": [{"celsius": 25, "barrier_by_ωB97M-V_kJ_per_mol": 141.2, "log10_of_the_rate_per_second_with_1_mol_per_L_of_etchant": {"ωB97M-V": -11.9, "PBE0-D3(BJ)": -10.3, "r²SCAN-D4": -8.1, "LC-ωPBE-D3(BJ)": -11.9, "ωB97M-V in C-PCM": -13.8}, "log10_of_the_dilute_rate_constant_from_the_separate_reactants_by_ωB97M-V_L_per_mol_s": -11.9}, {"celsius": 80, "barrier_by_ωB97M-V_kJ_per_mol": 153.8, "log10_of_the_rate_per_second_with_1_mol_per_L_of_etchant": {"ωB97M-V": -9.9, "PBE0-D3(BJ)": -8.5, "r²SCAN-D4": -6.6, "LC-ωPBE-D3(BJ)": -9.8, "ωB97M-V in C-PCM": -11.5}}, {"celsius": 160, "barrier_by_ωB97M-V_kJ_per_mol": 171.9, "log10_of_the_rate_per_second_with_1_mol_per_L_of_etchant": {"ωB97M-V": -7.8, "PBE0-D3(BJ)": -6.7, "r²SCAN-D4": -5.1, "LC-ωPBE-D3(BJ)": -7.7, "ωB97M-V in C-PCM": -9.1}}], "net_reaction": {"about": "That bond's reaction with the neutral reagent, between separate molecules in the continuum with no explicit water, each at 1 mol/L but for water, which is pure. Against eight measured equilibria, ωB97M-V's net reactions are 28 kJ/mol (109%) too favourable for the four in which HF replaces a borate's OH, and 6 (47%) off on average for the rest.", "smiles": "O + [SiH3]O[SiH](O[SiH3])O[SiH3] >> O[Si](O[SiH3])(O[SiH3])O[SiH3] + [H][H]", "free_energy_at_25_C_kJ_per_mol": {"ωB97M-V": -85.3, "PBE0-D3(BJ)": -78.4, "r²SCAN-D4": -92.1, "LC-ωPBE-D3(BJ)": -81.6, "CCSD(T)": -84.3, "ωB97M-V in C-PCM": -93.2}, "energy_without_thermal_terms_by_ωB97M-V_kJ_per_mol": -74.0}, "other_saddles_or_held_points": {"about": "These are the structures' own B3LYP-D4 energies, with no thermal terms, above the reactants' complex. None is on the paths above.", "list": [{"between": ["the reactants' complex", "an adduct"], "is_a_saddle": true, "energy_kJ_per_mol": 94.2, "changing_bonds_ang": ["Si–O 1.75", "Si–O 1.90", "O–H 1.47", "O–H 1.53", "O–H 1.05", "O–H 1.03"]}, {"between": ["the reactants' complex", "a side reaction's product"], "is_a_saddle": true, "energy_kJ_per_mol": 95.3, "changing_bonds_ang": ["Si–O 1.82", "O–H 1.05", "O–H 1.38", "O–H 1.48", "O–H 2.10", "O–H 1.09"]}, {"between": ["the reactants' complex", "an adduct"], "is_a_saddle": true, "energy_kJ_per_mol": 101.1, "changing_bonds_ang": ["O–H 1.23", "O–H 1.08", "O–H 1.39", "O–H 1.19"]}, {"between": ["an adduct", "a side reaction's product"], "is_a_saddle": true, "energy_kJ_per_mol": 101.1, "changing_bonds_ang": ["O–H 1.19", "O–H 1.24"]}, {"between": ["the reactants' complex", "an adduct"], "is_a_saddle": true, "energy_kJ_per_mol": 102.9, "changing_bonds_ang": ["O–H 1.21", "Si–O 2.13", "Si–O 1.98", "O–H 1.21"]}, {"between": ["the reactants' complex", "an adduct"], "is_a_saddle": true, "energy_kJ_per_mol": 104.4, "changing_bonds_ang": ["Si–O 2.30", "Si–O 2.01"]}, {"between": ["an adduct", "an adduct"], "is_a_saddle": true, "energy_kJ_per_mol": 106.9, "changing_bonds_ang": ["O–H 1.32", "Si–O 2.14", "O–H 1.12"]}, {"between": ["an adduct", "a side reaction's product"], "is_a_saddle": true, "energy_kJ_per_mol": 114.7, "changing_bonds_ang": ["Si–O 2.00", "Si–O 2.06", "O–H 1.23", "O–H 1.19"]}, {"between": ["intermediate 1", "an adduct"], "is_a_saddle": true, "energy_kJ_per_mol": 115.6, "changing_bonds_ang": ["O–H 1.45", "Si–O 3.00", "O–H 1.05"]}, {"between": ["an adduct", "an adduct"], "is_a_saddle": true, "energy_kJ_per_mol": 117.5, "changing_bonds_ang": ["Si–O 1.91", "Si–O 2.07", "O–H 1.26", "O–H 1.17"]}, {"between": ["an adduct", "an adduct"], "is_a_saddle": true, "energy_kJ_per_mol": 122.2, "changing_bonds_ang": ["O–H 1.25", "Si–O 2.09", "O–H 1.18", "O–H 1.77"]}, {"between": ["the products' complex", "an adduct"], "is_a_saddle": true, "energy_kJ_per_mol": 126.5, "changing_bonds_ang": ["Si–H 1.57", "O–H 1.22", "O–H 1.20", "O–H 1.06"]}, {"between": ["the products' complex", "an adduct"], "is_a_saddle": true, "energy_kJ_per_mol": 134.5, "changing_bonds_ang": ["Si–H 1.68", "O–H 1.06", "H–H 1.00", "O–H 1.43", "O–H 1.22"]}]}, "starts_in_the_search": 8466, "series": ["Si–H, with SiH₃ or OSiH₃ on the centre, in which what changes is the number of OSiH₃ groups on the centre", "Si(OSiH₃)₃–H with each etchant"], "structures_ang": {"the separate cluster": ["Si 1.276 -0.475 -2.249", "O 0.045 0.480 -1.705", "Si -1.075 0.769 -0.561", "O -0.399 1.595 0.669", "Si 0.950 1.862 1.581", "O -1.669 -0.642 -0.009", "Si -1.509 -1.902 1.044", "H 1.302 -1.741 -1.478", "H 2.558 0.246 -2.074", "H 1.051 -0.760 -3.684", "H -2.163 1.560 -1.137", "H 2.108 1.162 0.973", "H 0.714 1.347 2.949", "H 1.207 3.319 1.628", "H -1.102 -3.111 0.291", "H -2.815 -2.134 1.702", "H -0.480 -1.574 2.061"], "the reactants' complex": ["Si 0.742 1.650 -1.995", "O 1.443 1.315 -0.537", "Si 1.304 1.070 1.054", "O -0.221 1.428 1.542", "Si -1.088 2.581 2.377", "O 1.553 -0.523 1.334", "Si 1.371 -1.639 2.558", "H 2.278 1.885 1.788", "O -1.626 -0.834 -3.630", "O -0.904 -1.937 -1.406", "O -1.939 -0.662 0.561", "O 1.646 -2.002 -1.119", "H -0.730 1.540 -1.876", "H 1.116 3.026 -2.395", "H 1.250 0.678 -2.987", "H -1.753 3.474 1.402", "H -0.161 3.354 3.234", "H -2.093 1.871 3.196", "H 2.049 -1.141 3.777", "H 1.993 -2.894 2.088", "H -0.071 -1.841 2.826", "H -2.048 0.029 -3.492", "H -1.292 -1.410 -0.615", "H -2.292 -1.368 -4.093", "H -1.187 -1.486 -2.276", "H 0.119 -1.940 -1.335", "H -2.041 -1.260 1.319", "H -1.373 0.066 0.890", "H 2.144 -1.598 -1.848", "H 1.811 -1.431 -0.342"], "saddle 1": ["Si -1.457 -2.750 1.601", "O -0.339 -1.826 0.810", "Si 0.119 -0.252 0.869", "O -0.478 0.648 -0.415", "Si -2.053 1.219 -0.560", "O -0.918 0.304 2.063", "Si -1.056 1.084 3.495", "H 1.425 0.138 1.398", "O 3.429 0.996 -1.548", "O 0.264 -1.635 -2.987", "O 1.597 -1.037 -0.679", "O 1.108 1.727 -2.187", "H -1.310 -4.132 1.090", "H -2.830 -2.264 1.325", "H -1.211 -2.733 3.062", "H -3.007 0.131 -0.260", "H -2.273 2.373 0.339", "H -2.179 1.646 -1.971", "H -1.682 0.183 4.492", "H 0.282 1.502 3.988", "H -1.909 2.286 3.326", "H 2.099 1.500 -1.953", "H 3.897 1.568 -0.915", "H 4.048 0.844 -2.282", "H 0.070 -2.581 -3.087", "H -0.608 -1.211 -2.948", "H 2.323 -0.429 -0.917", "H 1.154 -1.279 -1.530", "H 0.509 1.285 -1.491", "H 0.985 2.693 -2.128"], "intermediate 1": ["Si -1.161 -2.763 1.599", "O -0.069 -1.800 0.822", "Si 0.208 -0.170 0.815", "O -0.535 0.650 -0.470", "Si -2.132 1.182 -0.467", "O -1.022 0.237 1.937", "Si -1.268 0.886 3.415", "H 1.317 0.474 1.536", "O 3.152 1.424 -1.633", "O 0.893 -1.906 -2.650", "O 1.681 -0.647 -0.449", "O 0.780 1.500 -2.522", "H -0.861 -4.157 1.194", "H -2.550 -2.431 1.204", "H -1.025 -2.645 3.071", "H -3.057 0.071 -0.162", "H -2.328 2.316 0.459", "H -2.354 1.646 -1.857", "H -2.062 -0.052 4.248", "H 0.027 1.154 4.095", "H -2.017 2.163 3.296", "H 1.772 1.559 -2.238", "H 3.467 2.211 -1.157", "H 3.859 1.184 -2.255", "H 0.904 -2.872 -2.556", "H -0.037 -1.688 -2.826", "H 2.297 0.066 -0.725", "H 1.408 -1.138 -1.279", "H 0.253 1.150 -1.711", "H 0.462 2.397 -2.737"], "saddle 2": ["Si -1.723 2.488 2.394", "O -1.521 1.400 1.187", "Si -0.208 0.508 0.572", "O 0.931 1.176 1.577", "Si 2.558 1.011 1.801", "O -0.803 -0.995 0.946", "Si -2.195 -1.499 1.679", "H 1.092 -0.260 -0.165", "O 0.681 -1.954 -3.490", "O -0.424 1.095 -1.008", "O 1.081 -2.354 -0.880", "O 0.839 0.606 -3.082", "H -0.963 3.738 2.136", "H -3.168 2.819 2.464", "H -1.299 1.940 3.708", "H 2.903 -0.394 2.131", "H 2.930 1.893 2.931", "H 3.300 1.421 0.584", "H -3.387 -1.124 0.881", "H -2.116 -2.977 1.767", "H -2.319 -0.937 3.045", "H -0.169 -2.263 -3.847", "H 0.451 1.112 -3.819", "H 1.064 -1.222 -0.480", "H 0.288 0.818 -2.192", "H -1.151 1.730 -1.116", "H 0.909 -2.301 -1.865", "H 0.300 -2.776 -0.478", "H 1.363 -2.314 -4.082", "H 0.756 -0.385 -3.300"], "the products' complex": ["Si 1.214 -1.989 0.814", "O 0.242 -0.664 0.966", "Si -0.778 0.428 0.374", "O -0.640 0.493 -1.256", "Si -1.650 0.371 -2.582", "O -2.315 0.109 0.730", "Si -3.518 -0.755 1.460", "H -1.769 -3.143 -0.113", "O 3.588 1.075 0.007", "O 2.286 2.205 1.812", "O -0.305 1.848 1.037", "O 2.104 0.653 -1.991", "H 1.294 -2.391 -0.608", "H 2.561 -1.630 1.314", "H 0.647 -3.088 1.627", "H -0.788 0.512 -3.774", "H -2.656 1.455 -2.532", "H -2.319 -0.948 -2.572", "H -2.927 -1.843 2.272", "H -4.289 0.165 2.327", "H -4.397 -1.319 0.412", "H -1.777 -2.729 -0.752", "H 3.917 0.215 0.324", "H 2.958 0.900 -0.807", "H 3.036 1.529 0.793", "H 2.407 1.773 2.673", "H 1.326 2.110 1.596", "H -0.808 2.659 0.866", "H 2.207 1.362 -2.647", "H 1.148 0.636 -1.771"]}, "run_times": ["search by a learned potential (OrbMol-v2) plus a model of solvation (30 atoms): 765 s on 32 vCPUs (AMD EPYC).", "convergence of saddles, with the descents to their ends, by B3LYP-D4 in C-PCM water, in PySCF, 17 runs (30 atoms): 149 to 1,545 s each on 16 vCPUs (AMD EPYC, Intel Xeon).", "relaxation of the lowest candidates by B3LYP-D4 in C-PCM water, in PySCF, 3 runs (30 atoms): 545 to 896 s each on 16 vCPUs (AMD EPYC).", "vibrations by B3LYP-D4 in C-PCM water, in PySCF, 5 runs (30 atoms): 524 to 754 s each on 32 vCPUs (AMD EPYC).", "search by a learned potential (OrbMol-v2) plus a model of solvation, 3 runs (13 to 18 atoms): 213 to 310 s each on 16 vCPUs (AMD EPYC).", "relaxation of the lowest candidates by B3LYP-D4 in C-PCM water, in PySCF, 2 runs (17 to 18 atoms): 175 to 395 s each on 8 vCPUs (AMD EPYC).", "vibrations by B3LYP-D4 in C-PCM water, in PySCF, 2 runs (17 to 18 atoms): 191 to 315 s each on 16 vCPUs (AMD EPYC).", "relaxation of the lowest candidates by B3LYP-D4 in C-PCM water, in PySCF, 3 runs (2 to 13 atoms): 12 to 107 s each on 4 vCPUs (AMD EPYC).", "vibrations by B3LYP-D4 in C-PCM water, in PySCF, 3 runs (2 to 13 atoms): 4 to 149 s each on 4 vCPUs (AMD EPYC, Intel Xeon).", "search by a learned potential (OrbMol-v2) plus a model of solvation, 2 runs (2 to 3 atoms): 10 to 13 s each on 4 vCPUs (AMD EPYC).", "def2-TZVPD single points in PySCF, in four functionals in SMD water, and in ωB97M-V also in C-PCM and a vacuum, 5 runs (30 atoms): 641 to 704 s each on 8 vCPUs (AMD EPYC, Intel Xeon).", "def2-TZVPD single points in PySCF, in four functionals in SMD water, and in ωB97M-V also in C-PCM and a vacuum, 5 runs (2 to 18 atoms): 5 to 286 s each on 4 vCPUs (AMD EPYC)."]}